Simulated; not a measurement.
{"material": "amorphous SiO₂/largely crystalline HfO₂ with an oxide layer of 75% Na and 25% Ta", "family": "dipole layers between amorphous silica and largely crystalline hafnia", "design": {"dopant": "Na", "codopant": "Ta", "share": 25}, "added_cations_1e14_per_cm2": {"Na": 5.44, "Ta": 1.81}, "method": "Learned potentials made this structure. NEP89 quenched the two films, and PET-MAD relaxed them, and then, with every mass set to 25 u, melted the middle of the stack at 5000 K, held it at 3200 K for 4.5 ps, cooled it to 1400 K in 9 ps and then to 100 K, and relaxed it. r²SCAN at 500 eV (PAW, Γ point, dipole correction) then relaxed it for up to 12 steps, towards 0.12 eV/Å. Atoms tagged 0 stayed where the potentials put them, and those tagged 2 moved as one body. The undoped stacks' and crystalline oxides' values were calculated beforehand in the DFT code, with the same PAW files. A threshold shift is the vacuum step of a blank, which is the same stack with a layer of HfO₂, less this stack's.", "check_against_measurements": "This method missed its check: for six elements, differences between mean shifts were 0.32 V off, where 0.25 was allowed and predicting no change gives 0.44. That supports a large change's direction, and not its size. The other quantities are unchecked. No measured shift was compared for Na.", "limits": "There is no silicon channel, gate metal or fixed charge, and the layer was put at the interface by hand. The potentials have no explicit long-range electrostatics. PET-MAD's energies favour large dipoles more than r²SCAN's do, so it probably exaggerates differences between layers. The slab's free faces can set its gap. The melt's height is fixed by an assumed volume for each oxide, which the added thickness mostly repeats.", "note": "This is one small glass. Its step scatters from glass to glass by 0.6 to 1.2 V, depending on the layer, so only the mean of many is a prediction. A state's shares are as the DFT code divides it among the atoms, and another division would give other shares.", "zero_of_the_shifts": "The blank only adds HfO₂ to HfO₂, which should shift nothing, yet its vacuum step lies 0.26 ± 0.05 V from that of the stack with no layer, for an unknown cause. So the zero of these shifts is unsure by about that much, and those from the blank were mostly more negative than the measured ones.", "threshold_shift_of_all_cells_V": {"mean": -1.334, "standard_error": 0.088, "cells": 127, "mean_from_the_stack_with_no_layer": -1.066}, "r2SCAN": {"vacuum_step_hafnia_less_silica_eV": 0.645, "slab_gap_eV": 3.464, "highest_filled_state_shares": {"Si": 0.0, "O": 0.95, "Hf": 0.05, "Na": 0.0, "Ta": 0.0}, "lowest_empty_state_shares": {"Si": 0.2, "O": 0.67, "Hf": 0.0, "Na": 0.13, "Ta": 0.0}, "threshold_shift_V": -3.046, "largest_force_left_eV_per_angstrom": 0.088, "dopants": {"Na": {"effective_coordination_number": 4.12, "oxygen_bond_angstrom": 2.377, "share_of_its_oxygens_on_Si": 0.69, "share_of_its_oxygens_on_Hf": 0.35}, "Ta": {"effective_coordination_number": 4.16, "oxygen_bond_angstrom": 1.874, "share_of_its_oxygens_on_Si": 0.33, "share_of_its_oxygens_on_Hf": 0.67}}, "Si_O_Si_bridges": 44, "oxygens_on_one_Si": 8, "O_O_bonds": 0}, "structure_from_the_learned_potentials": {"cell_angstrom": [10.5, 10.5, 28.0], "elements": "Si O O O O O Si Si Si O O Si O O O O Si O Si O O Si Si O O O Si O O Si O O Si Si O Si O Si O O Si Si Si O O O O O Si O O O O O O O O O Si O O O Si O Si O Si O O O Si O Hf Hf Hf O O O O O O O O O O O O Hf Hf Hf O O Hf Hf Hf O Hf Hf O Hf Hf O O O O O Hf O O O Hf Hf O Hf O O O Hf O Hf O O O O O O O O Hf O O O O O O Hf Hf Hf O Hf O O O O Na Na Na Ta O O Na Na O O O O Na O O Ta", "tags": "1110001011101001010110000001010001111000110010010101001010110110100101012222112221122111111211222121212111221111211122122111122222122121222111221111111111111111", "positions_angstrom": [[8.823, 5.356, 11.273], [8.742, 5.032, 9.674], [4.283, 9.978, 9.538], [1.648, 9.165, 5.421], [3.771, 7.743, 5.043], [7.476, 1.032, 5.684], [10.003, 7.631, 12.531], [8.667, 5.42, 8.097], [10.062, 2.619, 12.284], [8.946, 1.551, 12.154], [5.13, 3.827, 11.072], [5.131, 8.196, 5.83], [10.061, 9.083, 11.785], [7.151, 5.95, 7.977], [3.136, 3.356, 6.986], [4.399, 6.126, 12.304], [9.757, 3.975, 6.074], [9.481, 4.219, 12.208], [4.71, 3.02, 6.958], [3.283, 2.195, 10.385], [1.944, 4.174, 9.262], [0.182, 9.459, 6.037], [2.316, 7.725, 5.739], [6.136, 0.165, 7.706], [9.752, 8.157, 5.699], [8.655, 4.036, 7.263], [6.038, 0.501, 6.146], [1.934, 9.245, 10.528], [9.465, 2.635, 5.269], [2.091, 3.293, 10.659], [4.958, 1.707, 6.02], [1.26, 6.576, 5.32], [10.224, 6.617, 5.884], [3.508, 8.944, 10.493], [0.396, 2.504, 13.692], [4.86, 2.506, 10.087], [7.998, 2.364, 17.275], [5.891, 5.716, 6.988], [1.317, 1.88, 8.288], [0.708, 3.971, 6.792], [5.876, 10.365, 9.307], [4.19, 4.518, 12.281], [0.189, 0.71, 8.446], [9.818, 6.382, 7.456], [6.035, 7.766, 13.363], [0.458, 9.828, 7.613], [9.933, 0.17, 5.321], [5.878, 1.256, 10.299], [9.016, 1.282, 6.037], [0.798, 6.983, 13.168], [6.062, 6.858, 5.814], [10.452, 0.262, 9.963], [9.345, 1.273, 7.658], [4.539, 5.926, 7.88], [3.683, 7.48, 9.737], [2.402, 7.455, 7.349], [7.403, 5.837, 11.971], [9.585, 5.311, 5.146], [0.734, 10.073, 11.244], [2.632, 4.252, 11.86], [4.741, 8.423, 7.401], [4.187, 8.752, 11.919], [7.258, 6.669, 13.474], [5.104, 2.772, 8.502], [4.424, 7.623, 13.086], [5.697, 9.625, 5.323], [1.774, 3.389, 7.857], [9.69, 6.721, 11.196], [5.662, 4.224, 6.388], [4.488, 3.898, 13.742], [3.788, 7.325, 8.156], [6.922, 9.351, 9.908], [4.61, 4.634, 22.517], [8.111, 9.886, 22.535], [6.36, 1.97, 21.421], [8.11, 0.854, 21.143], [2.878, 7.614, 19.346], [6.296, 9.961, 19.165], [6.362, 8.592, 22.905], [4.612, 3.381, 20.932], [8.114, 8.636, 20.95], [9.898, 0.815, 15.584], [2.718, 3.034, 16.094], [6.358, 5.781, 22.95], [6.357, 0.535, 22.957], [4.835, 2.368, 17.3], [6.291, 4.807, 19.006], [1.471, 7.436, 15.063], [4.492, 8.849, 18.67], [6.39, 6.326, 17.549], [6.501, 7.433, 19.28], [4.61, 0.854, 21.135], [9.763, 6.32, 17.356], [1.232, 3.419, 18.859], [4.61, 9.888, 22.532], [1.11, 0.855, 21.136], [1.11, 4.635, 22.523], [8.101, 3.699, 18.801], [4.613, 8.633, 20.949], [6.336, 0.956, 17.806], [8.109, 4.634, 22.521], [2.372, 0.587, 15.389], [2.86, 0.538, 22.953], [10.19, 4.669, 18.488], [6.43, 2.266, 19.344], [1.039, 1.848, 17.576], [2.862, 7.224, 21.43], [9.857, 3.342, 22.896], [9.989, 9.945, 18.724], [1.318, 0.391, 12.466], [4.557, 3.72, 18.808], [1.177, 8.649, 18.841], [9.863, 8.594, 22.906], [8.085, 8.872, 18.819], [10.414, 6.079, 15.524], [2.582, 9.985, 18.365], [8.111, 6.109, 21.137], [9.86, 1.972, 21.425], [4.711, 10.398, 17.216], [9.862, 7.225, 21.431], [2.862, 5.782, 22.95], [2.537, 5.6, 15.14], [9.834, 7.425, 19.249], [8.082, 5.09, 17.272], [3.017, 2.142, 19.249], [2.862, 3.342, 22.888], [1.106, 3.382, 20.939], [9.862, 0.537, 22.957], [2.86, 1.971, 21.419], [8.11, 3.382, 20.935], [0.939, 7.76, 17.064], [9.86, 5.782, 22.951], [1.112, 6.107, 21.136], [8.116, 7.619, 17.19], [1.111, 8.632, 20.949], [9.642, 1.073, 17.575], [1.11, 9.889, 22.531], [6.361, 7.224, 21.429], [6.359, 3.34, 22.89], [3.068, 1.185, 17.251], [2.782, 4.617, 18.647], [9.699, 2.276, 19.314], [4.612, 6.107, 21.132], [2.86, 8.594, 22.903], [9.0, 8.639, 9.623], [8.146, 3.899, 15.32], [8.78, 9.086, 15.408], [0.851, 0.588, 14.399], [4.931, 7.648, 17.224], [7.077, 5.742, 14.718], [5.81, 6.316, 10.338], [7.453, 0.123, 11.764], [7.943, 10.304, 17.271], [0.526, 9.202, 14.536], [0.669, 2.699, 11.039], [8.63, 7.634, 13.442], [0.796, 4.726, 13.853], [3.363, 7.85, 14.233], [4.93, 4.939, 16.858], [3.781, 4.347, 15.506]]}, "structure_after_r2SCAN": {"cell_angstrom": [10.5, 10.5, 28.0], "elements": "Si O O O O O Si Si Si O O Si O O O O Si O Si O O Si Si O O O Si O O Si O O Si Si O Si O Si O O Si Si Si O O O O O Si O O O O O O O O O Si O O O Si O Si O Si O O O Si O Hf Hf Hf O O O O O O O O O O O O Hf Hf Hf O O Hf Hf Hf O Hf Hf O Hf Hf O O O O O Hf O O O Hf Hf O Hf O O O Hf O Hf O O O O O O O O Hf O O O O O O Hf Hf Hf O Hf O O O O Na Na Na Ta O O Na Na O O O O Na O O Ta", "tags": "1110001011101001010110000001010001111000110010010101001010110110100101012222112221122111111211222121212111221111211122122111122222122121222111221111111111111111", "positions_angstrom": [[8.958, 5.454, 11.279], [8.802, 5.11, 9.684], [4.301, 10.095, 9.461], [1.648, 9.165, 5.421], [3.771, 7.743, 5.043], [7.476, 1.032, 5.684], [10.26, 7.695, 12.509], [8.667, 5.42, 8.097], [10.251, 2.753, 12.291], [9.18, 1.627, 12.18], [5.318, 3.948, 10.958], [5.131, 8.196, 5.83], [10.21, 9.175, 11.815], [7.151, 5.95, 7.977], [3.136, 3.356, 6.986], [4.645, 6.343, 12.188], [9.757, 3.975, 6.074], [9.578, 4.313, 12.229], [4.71, 3.02, 6.958], [3.398, 2.3, 10.441], [2.036, 4.225, 9.214], [0.182, 9.459, 6.037], [2.316, 7.725, 5.739], [6.136, 0.165, 7.706], [9.752, 8.157, 5.699], [8.655, 4.036, 7.263], [6.038, 0.501, 6.146], [1.981, 9.322, 10.46], [9.465, 2.635, 5.269], [2.25, 3.45, 10.663], [4.958, 1.707, 6.02], [1.26, 6.576, 5.32], [10.224, 6.617, 5.884], [3.554, 9.051, 10.426], [0.679, 2.68, 13.627], [4.966, 2.588, 10.094], [8.499, 2.724, 17.106], [5.891, 5.716, 6.988], [1.317, 1.88, 8.288], [0.708, 3.971, 6.792], [5.906, 10.427, 9.31], [4.46, 4.724, 12.163], [0.189, 0.71, 8.446], [9.818, 6.382, 7.456], [6.326, 8.018, 13.142], [0.458, 9.828, 7.613], [9.933, 0.17, 5.321], [5.971, 1.31, 10.293], [9.016, 1.282, 6.037], [1.124, 7.124, 13.059], [6.062, 6.858, 5.814], [10.458, 0.308, 9.966], [9.345, 1.273, 7.658], [4.539, 5.926, 7.88], [3.721, 7.567, 9.722], [2.402, 7.455, 7.349], [7.578, 5.99, 12.001], [9.585, 5.311, 5.146], [0.832, 10.185, 11.226], [2.874, 4.454, 11.792], [4.741, 8.423, 7.401], [4.359, 8.923, 11.791], [7.476, 6.877, 13.46], [5.104, 2.772, 8.502], [4.696, 7.835, 12.972], [5.697, 9.625, 5.323], [1.774, 3.389, 7.857], [9.873, 6.792, 11.177], [5.662, 4.224, 6.388], [4.899, 4.114, 13.583], [3.788, 7.325, 8.156], [6.926, 9.367, 9.91], [5.123, 5.017, 22.348], [8.623, 10.269, 22.366], [6.873, 2.352, 21.251], [8.623, 1.237, 20.974], [3.395, 7.988, 19.166], [6.781, 10.343, 19.0], [6.874, 8.975, 22.735], [5.124, 3.764, 20.763], [8.626, 9.019, 20.78], [10.344, 1.012, 15.489], [3.139, 3.308, 15.832], [6.871, 6.164, 22.78], [6.87, 0.918, 22.787], [5.315, 2.784, 17.054], [6.784, 5.176, 18.84], [1.872, 7.621, 14.956], [4.996, 9.219, 18.492], [6.868, 6.673, 17.35], [6.999, 7.802, 19.096], [5.123, 1.236, 20.966], [10.244, 6.649, 17.265], [1.713, 3.77, 18.702], [5.122, 10.271, 22.363], [1.622, 1.238, 20.966], [1.623, 5.018, 22.353], [8.578, 4.06, 18.647], [5.125, 9.016, 20.779], [6.82, 1.328, 17.638], [8.621, 5.017, 22.351], [2.801, 0.819, 15.234], [3.373, 0.921, 22.784], [10.652, 5.02, 18.407], [6.903, 2.645, 19.16], [1.508, 2.21, 17.399], [3.374, 7.607, 21.26], [10.369, 3.725, 22.726], [10.489, 10.286, 18.565], [1.534, 0.57, 12.321], [5.045, 4.098, 18.64], [1.684, 8.994, 18.677], [10.376, 8.977, 22.736], [8.561, 9.22, 18.657], [10.903, 6.232, 15.446], [3.046, 10.342, 18.163], [8.623, 6.492, 20.968], [10.372, 2.355, 21.255], [5.191, 10.791, 17.054], [10.374, 7.608, 21.261], [3.375, 6.166, 22.781], [3.071, 5.845, 14.95], [10.336, 7.786, 19.092], [8.575, 5.439, 17.122], [3.521, 2.504, 19.048], [3.374, 3.725, 22.718], [1.618, 3.765, 20.769], [10.374, 0.92, 22.788], [3.373, 2.354, 21.249], [8.622, 3.765, 20.766], [1.417, 8.046, 16.91], [10.373, 6.165, 22.781], [1.624, 6.49, 20.967], [8.628, 7.964, 17.018], [1.623, 9.016, 20.779], [10.13, 1.416, 17.464], [1.623, 10.272, 22.362], [6.874, 7.608, 21.259], [6.872, 3.723, 22.72], [3.536, 1.545, 17.065], [3.244, 4.966, 18.451], [10.193, 2.625, 19.156], [5.124, 6.49, 20.962], [3.373, 8.978, 22.733], [9.09, 8.728, 9.739], [8.614, 4.274, 15.219], [9.176, 9.427, 15.313], [1.248, 0.764, 14.303], [5.478, 8.066, 17.026], [7.174, 6.06, 14.766], [6.139, 7.146, 10.436], [7.542, 0.316, 11.793], [8.418, 10.66, 17.137], [0.922, 9.383, 14.41], [0.807, 2.896, 11.017], [8.926, 7.689, 13.475], [1.305, 4.806, 13.889], [3.73, 8.141, 14.166], [5.338, 5.332, 16.779], [4.302, 4.6, 15.39]]}, "run_times": ["melt and quench of 2 cells with the learned potential PET-MAD, 64 runs (160 atoms): 1,994 to 6,026 s each on 4 vCPUs (AMD EPYC, Intel Xeon).", "r²SCAN relaxation, 127 runs (160 atoms): 106 to 1,113 s each on 16 vCPUs (AMD EPYC, Intel Xeon).", "HSE06 single point, 4 runs (160 atoms): 590 to 739 s each on 16 vCPUs (AMD EPYC, Intel Xeon)."]}